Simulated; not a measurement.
{"step": "a step that breaks Hf13–H268, Hf27–H269 and Hf29–H268 and forms Hf27–H268 and Hf33–H268, which the search gave in place of the O vacancy + H₂ → 2 H on its cations", "site": "a vacancy of O", "place": "5.9 Å into the monoclinic HfO₂ from interface 1, monoclinic HfO₂(001) under amorphous SiO₂", "stack": "monoclinic HfO₂(001) on amorphous SiO₂", "model": "The clean cell has 267 atoms and is 11.5 × 11.6 Å in the plane. It repeats 13 Å of monoclinic HfO₂ and 14 Å of amorphous SiO₂, with no vacuum. The periodic stack has 13 Å of monoclinic HfO₂(001), at its own lattice, and 14 Å of amorphous SiO₂, with two abrupt interfaces and no hydrogen. The glass was melted and quenched between the crystal's faces, with springs to keep the crystal whole, on the learned potential NEP89, and then annealed on the learned potential PET-MAD, while a restraint kept the layers from polarising along the normal. This one was chosen from 8 that r²SCAN relaxed, by their energies, gaps, built-in fields and odd coordinations. r²SCAN aged it by keeping whichever of 377 local disturbances lowered it, and relaxed its atoms and its period. It is one model of many possible local structures.", "method": "Plane-wave PAW DFT in our DFT code, with waves that fade out about a cutoff of 510 eV and end at 561, the one k-point (¼, ¼, ¼) and 0.01 eV of Gaussian smearing. A model of springs sketched routes for this step, with its possible partners and the sides from which they meet. PET-MAD and another learned potential followed those, and proposed 3 routes. The meta-GGA r²SCAN took a single point at each one's top, and relaxed the ends of each, with all atoms free in a fixed lattice. It ran a climbing-image nudged elastic band of five inner images on 1 of them. The screened hybrid HSE06 then relaxed that route's ends and band again. The values in the double range-separated hybrid HISS are single points on HSE06's structures. The values in r²SCAN+rVV10 and the GGA RPBE are single points on r²SCAN's structures. The periodic images of each stage's fitted dipole are removed by this study's own model of layered dielectrics. Every functional's start, top and end were solved with a search for lower electronic states. This is one step at one site of one model, and another mechanism can be lower. The energies have no vibrations, tunnelling or temperature.", "known_errors": "Against 10 measured activation energies of H₂'s reaction with dangling bonds and of the H's loss, with zero-point terms, HSE06 was 0.35 eV off on average (16% of their size). That missed our marks, but beat predicting no change between like cases. The others' mean misses were: HISS 0.36 eV (17%), r²SCAN 0.39 eV (18%). At the Si and Ge of a channel, its barriers counted from H₂ in the gas were on average 0.33 eV too low (21%), and its energies to free an H atom 0.48 eV too high (18%). Some of the measured barriers count from H₂ dissolved in the oxide, which could move that first error by 0.1 eV (6%) either way. Those are all in Si, SiGe, SiC or SiO₂, and no other material's, passivant's or step's energy was checked. In 162 cases drawn at random, a wider search from another seed found a top over 0.1 eV lower in r²SCAN for 11, by up to 1.05 eV (65% of its barrier). In 124 cases, VASP's r²SCAN barrier on the same structures differed by 0.01 eV on average (0.9%). A site alone was relaxed once from the clean stack's structure, with no search for lower forms. ", "notes": ["The path was begun for the named step, so a more direct one between these ends can be much lower.", "In HSE06 and r²SCAN the step between the relaxed ends differs from its name, as H268–H269 is parted at both ends."], "conventions": "The reaction energy is the end's less the start's. Each is this route's own local minimum, with the reactants or the products side by side, and their lowest form can lie well under it. Atoms keep their numbers in the clean stack, but for added ones and the site's own H, which follow those, and z runs across the layers. Each near atom is given in one periodic image, so a bond may cross the cell's edge. An IAO charge is an atom's charge in our DFT code's intrinsic atomic orbitals.", "bonds_in_HSE06": {"broken": ["Hf13–H268", "Hf27–H269", "Hf29–H268"], "formed": ["Hf27–H268", "Hf33–H268"]}, "barrier_eV": {"HSE06": 0.25, "HISS": 0.27, "r²SCAN": 0.25, "r²SCAN+rVV10": 0.26, "RPBE": 0.16}, "reverse_barrier_eV": {"HSE06": 0.14, "HISS": 0.15, "r²SCAN": 0.15, "r²SCAN+rVV10": 0.14, "RPBE": 0.11}, "reaction_energy_eV": {"HSE06": 0.11, "HISS": 0.12, "r²SCAN": 0.11, "r²SCAN+rVV10": 0.12, "RPBE": 0.05}, "eV over the neutral site alone and H₂ in the gas": {"start": {"HSE06": -0.88, "HISS": -0.96, "r²SCAN": -0.99, "r²SCAN+rVV10": -1.12, "RPBE": -0.46}, "top": {"HSE06": -0.63, "HISS": -0.69, "r²SCAN": -0.74, "r²SCAN+rVV10": -0.86, "RPBE": -0.3}, "end": {"HSE06": -0.77, "HISS": -0.84, "r²SCAN": -0.89, "r²SCAN+rVV10": -0.99, "RPBE": -0.41}}, "agreement_of_the_functionals": {"spread_of_the_barrier": "0.11 eV, or 44% of HSE06's barrier", "all_give_the_reaction_energy_one_sign": true}, "paths": {"HSE06": {"distance_along_it_angstrom": [0.0, 0.42, 0.89, 1.38, 1.74, 2.13, 2.53], "uncorrected_energy_eV": [0.0, 0.04, 0.18, 0.24, 0.21, 0.14, 0.1], "lengths_angstrom": {"Hf13–H268": [2.21, 2.3, 2.57, 2.89, 3.11, 3.32, 3.49], "Hf23–H269": [2.18, 2.15, 2.09, 2.01, 1.95, 1.93, 1.92], "Hf27–H268": [3.08, 2.92, 2.57, 2.27, 2.19, 2.14, 2.09], "Hf27–H269": [2.09, 2.14, 2.25, 2.53, 2.83, 3.13, 3.38], "Hf29–H268": [2.43, 2.55, 2.77, 3.0, 3.11, 3.24, 3.38], "Hf33–H268": [3.08, 3.02, 2.84, 2.63, 2.43, 2.25, 2.14]}}, "r²SCAN": {"distance_along_it_angstrom": [0.0, 0.43, 0.89, 1.37, 1.75, 2.13, 2.54], "uncorrected_energy_eV": [0.0, 0.05, 0.19, 0.25, 0.21, 0.14, 0.1], "lengths_angstrom": {"Hf13–H268": [2.19, 2.29, 2.56, 2.88, 3.1, 3.32, 3.51], "Hf23–H269": [2.19, 2.14, 2.07, 1.99, 1.94, 1.92, 1.92], "Hf27–H268": [3.07, 2.86, 2.51, 2.25, 2.17, 2.13, 2.09], "Hf27–H269": [2.09, 2.15, 2.26, 2.55, 2.85, 3.14, 3.39], "Hf29–H268": [2.47, 2.62, 2.84, 3.03, 3.14, 3.26, 3.39], "Hf33–H268": [3.11, 3.06, 2.89, 2.67, 2.47, 2.27, 2.14]}}}, "hydrogen's_vibrations_in_r²SCAN": {"moving_atoms_with_all_others_held": ["H268", "H269"], "harmonic_modes_per_cm": {"start": [792, 921, 1031, 1201, 1285, 1483], "top": [373, 722, 922, 1085, 1251, 1438], "end": [627, 983, 1039, 1159, 1353, 1569], "H₂ in the gas": [4437]}, "note": "The top's unstable mode needs atoms that are held here, so it isn't among these, and the top's zero-point term keeps a mode too many.", "zero_point_energy_to_add_eV": {"barrier": {"H": -0.057, "D": -0.04}, "top_over_H₂_in_the_gas": {"H": 0.08, "D": 0.06}, "reverse_barrier": {"H": -0.058, "D": -0.041}, "reaction_energy": {"H": 0.001, "D": 0.001}}}, "rates": {"about": "Estimates as (kT/h) exp(−barrier/kT), with any zero-point term above, and with no entropy or tunnelling. They are for atoms that already lie as at that end, so the supply of a reactant isn't in them. A barrier under 0.15 eV has none, nor has a path with no top between its ends, or an end that is held or that lies over a dip. The isotope ratio is from the harmonic partition functions of the modes above. An error of 0.1 eV is a factor of 18 at 125 °C, and of 6 at 400 °C.", "forward at 125 °C": {"log10_per_second": {"HSE06": 10.5, "HISS": 10.2, "r²SCAN": 10.5, "r²SCAN+rVV10": 10.3}, "spread_in_decades": 0.3, "rate_over_that_with_D_for_every_moving_H": 1.4}, "forward at 400 °C": {"log10_per_second": {"HSE06": 11.7, "HISS": 11.6, "r²SCAN": 11.7, "r²SCAN+rVV10": 11.6}, "spread_in_decades": 0.1, "rate_over_that_with_D_for_every_moving_H": 1.1}}, "electrons_in_HSE06": {"gap of monoclinic HfO₂, eV": 5.68, "start": {"iao_charges": {"H268": -0.25, "H269": -0.31, "Hf23": 1.38, "Hf27": 1.49, "Hf33": 1.5}, "localised orbitals over the valence edge of monoclinic HfO₂": [{"eV": 1.07, "spin": "both", "filling": 1.0, "largest_shares": {"H268": 0.39, "O82": 0.1, "H269": 0.09, "O69": 0.09}}, {"eV": 5.84, "spin": "both", "filling": 0.0, "largest_shares": {"Hf27": 0.13, "Hf33": 0.07, "Hf31": 0.06, "Hf37": 0.06}}]}, "top": {"iao_charges": {"H268": -0.29, "H269": -0.29, "Hf23": 1.35, "Hf27": 1.5, "Hf33": 1.48}, "localised orbitals over the valence edge of monoclinic HfO₂": [{"eV": 1.24, "spin": "both", "filling": 1.0, "largest_shares": {"H268": 0.29, "H269": 0.25, "O82": 0.07, "O92": 0.06}}, {"eV": 5.84, "spin": "both", "filling": 0.0, "largest_shares": {"Hf27": 0.16, "Hf33": 0.06, "Hf37": 0.06, "Hf31": 0.05}}]}, "end": {"iao_charges": {"H268": -0.28, "H269": -0.27, "Hf23": 1.39, "Hf27": 1.49, "Hf33": 1.43}, "localised orbitals over the valence edge of monoclinic HfO₂": [{"eV": 1.09, "spin": "both", "filling": 1.0, "largest_shares": {"H269": 0.35, "O92": 0.13, "H268": 0.12}}, {"eV": 5.75, "spin": "both", "filling": 0.0, "largest_shares": {"Hf27": 0.11, "Hf33": 0.1, "Hf23": 0.06, "H268": 0.06}}]}}, "ends_in_HSE06": {"start": [{"atom": "H268", "bonds_angstrom": {"Hf23": 1.943, "Hf13": 2.214, "Hf29": 2.434}, "bond_angles_degrees": [91.7, 98.5, 98.9]}, {"atom": "H269", "bonds_angstrom": {"Hf27": 2.094, "Hf23": 2.184, "Hf33": 2.2}, "bond_angles_degrees": [104.4, 109.1, 137.6]}, {"atom": "Hf23", "bonds_angstrom": {"H268": 1.943, "O82": 2.067, "O59": 2.083, "O69": 2.182, "H269": 2.184, "O61": 2.206, "O79": 2.23, "O77": 2.279}}, {"atom": "Hf27", "bonds_angstrom": {"O53": 2.029, "O67": 2.077, "H269": 2.094, "O64": 2.135, "O89": 2.157, "O74": 2.194, "O73": 2.213}}, {"atom": "Hf33", "bonds_angstrom": {"O92": 2.025, "O89": 2.037, "O108": 2.118, "O79": 2.135, "O114": 2.163, "O70": 2.193, "H269": 2.2}}], "end": [{"atom": "H268", "bonds_angstrom": {"Hf27": 2.094, "Hf33": 2.139, "Hf23": 2.183}, "bond_angles_degrees": [100.9, 104.6, 139.4]}, {"atom": "H269", "bonds_angstrom": {"Hf23": 1.925, "Hf33": 2.091}, "bond_angles_degrees": [112.0]}, {"atom": "Hf23", "bonds_angstrom": {"H269": 1.925, "O59": 2.056, "O82": 2.115, "O61": 2.131, "H268": 2.183, "O69": 2.189, "O79": 2.246, "O77": 2.294}}, {"atom": "Hf27", "bonds_angstrom": {"O53": 2.027, "O67": 2.069, "H268": 2.094, "O89": 2.127, "O64": 2.127, "O74": 2.183, "O73": 2.243}}, {"atom": "Hf33", "bonds_angstrom": {"O92": 2.048, "O89": 2.059, "H269": 2.091, "H268": 2.139, "O79": 2.165, "O114": 2.179, "O108": 2.236, "O70": 2.274}}]}, "near_atoms_in_HSE06_angstrom": {"start": {"H269": [-0.31, -0.54, -0.36], "H268": [-1.82, -0.54, -1.68], "Hf23": [-1.04, 1.22, -1.43], "Hf33": [-1.62, -0.93, 1.37], "O92": [0.12, -0.16, 2.07], "Hf27": [0.48, -2.41, -0.84], "O79": [-2.38, 0.75, 0.29], "O59": [1.01, 1.5, -1.66], "O73": [2.08, -1.52, 0.4], "Hf36": [2.12, 0.13, 1.72], "O88": [1.71, 1.94, 0.9], "O89": [-0.58, -2.64, 1.02], "O61": [-0.96, 2.89, 0.02], "O64": [1.65, -1.31, -2.25], "O82": [-0.6, 0.51, -3.32], "O114": [-2.13, 0.52, 2.89], "O70": [-3.23, -1.77, 0.15], "O53": [-1.29, -3.09, -1.55], "O109": [-0.55, 2.69, 2.62], "O69": [-3.02, 1.19, -2.34], "Hf38": [-2.42, 2.45, 1.64], "Hf17": [1.41, 0.63, -3.55], "O67": [1.31, -4.05, 0.13], "Hf29": [-4.08, -0.05, -0.92], "O77": [-1.28, 3.17, -2.58], "O108": [-2.82, -1.97, 2.76], "Hf13": [-2.42, -0.35, -3.8], "O74": [0.96, -3.77, -2.49], "O76": [-3.7, -1.48, -2.5], "O99": [-1.33, -2.08, -4.08], "Hf24": [-3.34, -3.35, -1.26]}, "top, those over 0.1 Å from the start": {"H269": [0.0, 0.0, 0.0], "H268": [-1.26, -0.84, -1.24], "Hf23": [-0.94, 1.17, -1.32], "O92": [0.12, -0.28, 2.26], "Hf27": [0.41, -2.33, -0.89], "O59": [1.04, 1.59, -1.72], "O82": [-0.59, 0.41, -3.24], "O53": [-1.3, -3.2, -1.56], "O69": [-2.89, 1.03, -2.28]}, "end, those over 0.1 Å from the start": {"H269": [-0.27, 0.61, 0.37], "H268": [-0.89, -0.84, -0.78], "Hf23": [-0.99, 1.28, -1.28], "Hf33": [-1.52, -0.8, 1.26], "O92": [0.18, -0.39, 2.32], "O79": [-2.55, 0.81, 0.26], "O82": [-0.61, 0.28, -3.11], "O69": [-2.91, 1.02, -2.3], "O99": [-1.39, -2.13, -4.15]}}, "other_routes_in_r²SCAN": ["Its start relaxed to the end's bonds, or most of the way."], "run_times": ["r²SCAN relaxation in our DFT code (267 atoms): 128 s on 16 vCPUs (AMD EPYC).", "r²SCAN single point with a search for lower states in our DFT code, 5 runs (266 to 268 atoms): 174 to 630 s each on 32 vCPUs (AMD EPYC, Intel Xeon).", "sketches of the reaction's routes from a model of springs: 4 s on 2 vCPUs (AMD EPYC).", "searches for saddles and their ends with a learned potential, and not DFT (268 atoms): 8 s on one shared H100.", "r²SCAN single point in our DFT code, 3 runs (268 atoms): 128 to 286 s each on 16 vCPUs (AMD EPYC, AMD EPYC 9755, Intel Xeon).", "r²SCAN relaxation of a reaction's end in our DFT code, 9 runs (266 to 268 atoms): 230 to 1,223 s each on 16 vCPUs (AMD EPYC 9755, Intel Xeon).", "search of the reaction's routes with the learned potential PET-MAD (268 atoms): 1,270 s on 16 vCPUs (Intel Xeon).", "r²SCAN elastic band in our DFT code (268 atoms): 524 s on 32 vCPUs (AMD EPYC).", "HSE06 relaxation in our DFT code (267 atoms): 445 s on 32 vCPUs (AMD EPYC).", "HSE06 single point with a search for lower states in our DFT code (267 atoms): 61 s on one H200.", "HSE06 relaxation of a reaction's end in our DFT code, 2 runs (268 atoms): 359 to 685 s each on 32 vCPUs (AMD EPYC, AMD EPYC 9755).", "HSE06 elastic band in our DFT code (268 atoms): 2,124 s on 60 vCPUs (AMD EPYC).", "HSE06 single point with a search for lower states in our DFT code, 4 runs (266 to 268 atoms): 65 to 66 s each on one H100.", "HSE06 relaxation of a reaction's end in our DFT code (266 atoms): 19 s on one H100.", "HISS single point with a search for lower states in our DFT code, 4 runs (266 to 268 atoms): 81 to 86 s each on one H100.", "HISS single point with a search for lower states in our DFT code (267 atoms): 89 s on one H200.", "RPBE single point with a search for lower states in our DFT code, 5 runs (266 to 268 atoms): 93 to 246 s each on 32 vCPUs (AMD EPYC, Intel Xeon).", "r²SCAN+rVV10 single point with a search for lower states in our DFT code, 5 runs (266 to 268 atoms): 110 to 358 s each on 32 vCPUs (AMD EPYC, Intel Xeon).", "r²SCAN displacements of hydrogen in our DFT code, 3 runs (268 atoms): 462 to 1,283 s each on 16 vCPUs (AMD EPYC, Intel Xeon)."]}